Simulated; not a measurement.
{"formula": "RbAgCl2", "space_group": "Cmcm", "property": "orbital make-up of the electronic states", "method": {"name": "r²SCAN+rVV10, with Löwdin's projections of the states", "program": "our DFT code", "known_error": "In our tests on 61 crystals, our DFT code and VASP agreed within 0.05 eV on a centre and 1 point on a share nine times in ten, but another choice of orbitals often changes a share by 10 to 60% of itself, and typically moves a centre by 0.1 eV, or by 0.3 for an early metal's d and 0.7 for a metal's p."}, "notes": ["Our DFT code projects the states on free atoms' orbitals, made orthogonal by Löwdin's method, and our own script averages over energy, so counts and shares are approximate.", "A shell's centre is the mean energy of the middle 80% of its filled states, over all its element's atoms, and its marks are the means around their 10% and 90% points. Its count includes its share of the bonds, so a formally empty shell has one too.", "Energies are from the valence-band top, and states are counted down to −12 eV, or −17 for Rb 4p and Cl 3p. A shell may have gaps between its marks, so its centre is a mean and needn't be a level. Weight in a distant band can pull a mark far out, and the centre too.", "The shares of the highest filled and the lowest empty state are means over any states that are degenerate with them. Those within 0.3 eV can differ, since a flatter band nearby can outweigh that state.", "These states are calculated without spin–orbit coupling, which would split Rb 4p.", "The remaining notes are on the crystal's structure and ground state.", "r²SCAN+rVV10 puts Cu's and Ag's filled d levels too high, so such a compound's gap is typically 1 to 2 eV too narrow, and can close."], "caution": "Some of these results are doubtful; see the notes after them.", "structure": {"cell": {"a": 4.369, "b": 14.613, "c": 7.155}, "sites": [["Rb", "4c", 0, 0.3852, 0.25], ["Ag", "4c", 0, 0.1296, 0.25], ["Cl", "4a", 0, 0, 0], ["Cl", "4c", 0, 0.7176, 0.25]], "relaxed_in": "r²SCAN+rVV10", "starting_structure": "a calculated one, made by putting other elements into a structure from the Materials Project or the Crystallography Open Database and relaxing it with the learned potential PET-OMat"}, "values": {"filled_shells": {"Rb 4p": {"electrons_per_atom": 6.0, "centre_eV": -9.81, "lower_mark_eV": -9.9, "upper_mark_eV": -9.7}, "Ag 4d": {"electrons_per_atom": 9.9, "centre_eV": -2.09, "lower_mark_eV": -3.8, "upper_mark_eV": -0.7}, "Cl 3p": {"electrons_per_atom": 5.7, "centre_eV": -2.58, "lower_mark_eV": -4.1, "upper_mark_eV": -0.8}}, "shares_within_0.3_eV_of_the_valence_band_top_percent": {"Cl 3p": 51, "Ag 4d": 47, "the rest": 2}, "shares_within_0.3_eV_of_the_conduction_band_bottom_percent": {"Cl 3p": 6, "Ag 4d": 1, "the rest": 92}, "shares_of_the_highest_filled_state_percent": {"Cl 3p": 53, "Ag 4d": 46, "the rest": 1}, "shares_of_the_lowest_empty_state_percent": {"Cl 3p": 4, "Ag 4d": 1, "the rest": 95}}, "ground_state": {"method": "r²SCAN+rVV10", "program": "our DFT code", "energy_above_hull_meV_per_atom": 22, "magnetic_order": "none"}, "notes_on_the_results": {"notes": ["The highest energy at which Rb 4p holds most of the states is −9.67 eV, and the next band begins 5.25 eV above that.", "The rest of the states lies in shells that aren't named, such as most elements' outer s, or in no orbital, as between the atoms. At the conduction-band bottom it is so large that the named shells are a poor description. Most metals' empty p shells aren't projected on, so their neighbours' counts and shares take in part of that weight.", "The remaining notes are on the crystal's structure and ground state.", "Another structure of this formula, one built by analogy with a form of CsAgCl₂, in space group Cmcm too but with its atoms arranged differently, lies 15 meV per atom below the crystal."]}, "run_times": {"this_property": ["Our DFT code, r²SCAN+rVV10 single point with density of states (8 atoms, 144 k-points, 1,352-point k-mesh for the density of states): 12 s on 16 vCPUs (AMD EPYC)."]}}